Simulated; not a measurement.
{"formula": "TaNbSi2As2", "space_group": "P4mm", "property": "Bader charges", "method": {"name": "r²SCAN, with Bader's analysis of the density", "program": "our DFT code", "known_error": "In our tests on over 100 crystals, our DFT code's and VASP's mean charges of an element differed by 0.01 e in the median, and by about 0.3 e at most, in perchlorates, where our DFT code's match a calculation with all the electrons."}, "notes": ["A Bader charge is not an oxidation state: in a salt it's usually smaller, and in an alloy it also counts how the atoms share the space.", "Our own script averages the atoms' charges, and gives any maximum of the density on a bond between two like atoms of a non-metal or metalloid to those atoms.", "Electrons between the atoms, as in an electride, count as an atom's unless the density has a maximum there.", "The values leave out spin–orbit coupling."], "structure": {"cell": {"a": 3.502, "c": 7.893}, "sites": [["Ta", "1a", 0, 0, 0], ["Nb", "1b", 0.5, 0.5, 0.4911], ["Si", "2c", 0.5, 0, 0.7462], ["As", "1a", 0, 0, 0.3582], ["As", "1b", 0.5, 0.5, 0.1322]], "relaxed_in": "r²SCAN", "starting_structure": "a calculated one from the Open Quantum Materials Database"}, "values": {"mean_charges_e": {"Ta": 1.26, "Nb": 1.16, "Si": -0.41, "As": -0.8}, "mean_basin_volumes_Å3": {"Ta": 13.7, "Nb": 13.6, "Si": 15.2, "As": 19.5}}, "ground_state": {"method": "r²SCAN", "program": "our DFT code", "energy_above_hull_meV_per_atom": 0, "magnetic_order": "none"}, "run_times": {"this_property": ["Our DFT code, r²SCAN single point with Bader charges (6 atoms, 968 k-points): 20 s on 4 vCPUs (AMD EPYC)."]}}